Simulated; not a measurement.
{"formula": "ZnRh2Se4", "space_group": "Fd-3m", "property": "point defect", "of": {"defect": "Al on Zn's site"}, "method": {"name": "DD-RSH-CAM supercell at one k-point, with the atoms held where r²SCAN left them after a search in PBEsol, and corrected for its size", "program": "VASP 6.6.1, with our DFT code for the band gap and the permittivities, our DFT code for the step to the valence-band top, and pydefect 0.10.1 for the correction", "known_error": "Seventeen donors' levels were 0.19 eV from measured ones on average, but the six deeper than 0.1 eV were 0.4 off and the worst 1.7. Any check of this hybrid's levels against measurement, here or in the notes, used r²SCAN's step from the supercell's highest filled level to the valence-band top. None was repeated with the hybrid's own step, which is used here. That step is calculated in our DFT code, and is taken to be the same in VASP."}, "notes": ["Charges from +1 to −1 were calculated, in a supercell of 56 atoms whose images lie 10.5 Å apart. There, at one mean-value k-point, away from Γ, VASP relaxed ten defect structures with PBEsol, and then, with r²SCAN, the best at each charge that the defect held. A relaxation stops, often at its first step in the second functional, once it is predicted to gain under 4 meV more in the first or 8 meV in the second, and that gain is counted. One that runs out of steps may have up to 50 meV left. The size correction (after Kumagai and Oba) uses a static permittivity of 15.4.", "This method has missed carriers that trap themselves on low-spin Co in its oxides, so it may miss one on Rh here, and a level near a band edge may in truth be deeper.", "Only the nearest neighbours are listed, so longer bonds may be left out."], "values": {"host_band_gap_eV": 1.35, "stable_charges": [1, 0], "transition_levels": [{"charges": "+1/0", "above_valence_band_eV": 1.27, "below_conduction_band_eV": 0.08}]}, "structure": {"origin_choice": 2, "cell": {"a": 10.454}, "sites": [["Zn", "8a", 0.125, 0.125, 0.125], ["Rh", "16d", 0.5, 0.5, 0.5], ["Se", "32e", 0.2623, 0.2623, 0.2623]], "relaxed_in": "r²SCAN", "starting_structure": "a calculated one, made by putting other elements into a structure from the Materials Project or the Crystallography Open Database and relaxing it with the learned potential PET-OMat"}, "ground_state": {"method": "r²SCAN", "program": "our DFT code", "energy_above_hull_meV_per_atom": 5, "magnetic_order": "none"}, "notes_on_the_results": {"notes": ["VASP then ran DD-RSH-CAM on three of the defect's structures and on the perfect cell, with the atoms held. Those are the states that were stable in r²SCAN or might become so, and the hybrid hasn't tested any other charge. The valence-band top is the perfect cell's highest level, moved by DD-RSH-CAM's own step from its k-point to the true top, and the gap of 1.4 eV is DD-RSH-CAM's by our DFT code. The step from the perfect cell's highest filled level to the valence-band top is 0.04 eV, by two DD-RSH-CAM runs in our DFT code on r²SCAN's structures: the perfect supercell at its one k-point, and the crystal's own cell on a k-mesh. Having only one k-point shifts that level, usually downwards through the exact exchange, and counting the step from it cancels that error. DD-RSH-CAM's share of exact exchange falls from 100% at short range to 7% at long range, which is the inverse of the crystal's electronic permittivity, and is half way between at 0.4 Å. Where a band edge is made of d levels whose shell isn't full, DD-RSH-CAM's gap can be far too wide: by 1 to 3 eV in the monoxides from MnO to NiO (Liu et al., 2020, J. Phys.: Condens. Matter 32, 015502). In our tests it is 0.7 eV too wide in TiO₂, whose shell is empty, and in LiCoO₂, whose cobalt has no moment, it is 6.5 eV where HSE06 gives 4.2.", "As the Fermi level rises through the gap, the defect's charge goes from +1 to 0. (+1/0) lies 1.27 eV above the valence-band top and 0.08 eV below the conduction-band bottom. No negative state was found to be stable in the gap (though the crossing (0/−1) lies only 0.41 eV inside the conduction band).", "Counting from the valence-band top, the study from r²SCAN's energies, in HSE06's gap of 1.3 eV, has (+1/0) at 1.11 eV. That puts (+1/0) 0.22 eV below HSE06's conduction-band bottom.", "At a charge of +1, it has 4 Se at 2.45 Å, where Zn had 4 Se at 2.49 Å. At a charge of 0, with one unpaired electron and 55% of the atoms' spin on three Rh, it has 4 Se at 2.44 to 2.47 Å, where Zn had 4 Se at 2.49 Å.", "The remaining notes are on the crystal's structure and ground state.", "At its size, the gap in r²SCAN is typically 20 to 40% too narrow, by our tests, and can be under half the real one."]}, "run_times": {"this_property": ["Our DFT code, r²SCAN DFPT permittivity and Born charges with their ground state (14 atoms, 5×5×5 k-mesh, further k-points of its own for the field's response): 24 s on 16 vCPUs (AMD EPYC).", "Our DFT code, RPA@r²SCAN dielectric matrix at one q-point with its ground state (14 atoms, 4 k-points, 1,192 empty bands, 150 eV screening cutoff): 20 s on 16 vCPUs (AMD EPYC).", "Our DFT code, DD-RSH-CAM single point (14 atoms, 4×4×4 k-mesh): 97 s on 16 vCPUs (Intel Xeon).", "Our DFT code, DD-RSH-CAM's screened stand-in single point with band energies (14 atoms, 4×4×4 k-mesh, bands at 3 k-points): 86 s on 16 vCPUs (AMD EPYC).", "Our DFT code, r²SCAN single point (14 atoms, 3×3×3 k-mesh): 6 s on 4 vCPUs (AMD EPYC).", "Our DFT code, HSE06 single point with band energies (14 atoms, 4×4×4 k-mesh, bands at 3 k-points): 89 s on 16 vCPUs (AMD EPYC).", "Our DFT code, r²SCAN single point with band energies (14 atoms, 4×4×4 k-mesh, bands at 4 k-points): 9 s on 4 vCPUs (Intel Xeon).", "Our DFT code, r²SCAN DFPT Γ-point phonons, permittivity and Born charges with their ground state (14 atoms, 5×5×5 k-mesh, further k-points of its own for the field's response): 72 s on 16 vCPUs (AMD EPYC).", "pydefect, finite-size charge corrections, 12 runs: 2 to 3 s each on 4 vCPUs (AMD EPYC), summing to 25 s.", "Our DFT code, DD-RSH-CAM single point of the perfect supercell for the step to the valence-band top (56 atoms, 1 k-point): 17 s on 16 vCPUs (Intel Xeon).", "Our DFT code, DD-RSH-CAM single point with band edges for the step to the valence-band top (14 atoms, 80 k-points): 33 s on 16 vCPUs (Intel Xeon).", "Its runs, timed or not, include those on the perfect crystal, and the semilocal search for the defect's structures."]}}